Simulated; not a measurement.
{"formula": "K3Ta(O2)4", "space_group": "I-42m", "property": "dielectric response", "method": {"name": "r²SCAN perturbation theory, at 0 K", "program": "dft", "known_error": "In our tests against measurements, in r²SCAN, electronic permittivities under 5, in transition metals' compounds, were typically 10% off (4 crystals), and static ones under 20 were 4% off (85, mostly measured at room temperature)."}, "notes": ["The indices and the reflectance, at normal incidence, hold well below the gap and above the vibrations, and the polarisability is by Clausius and Mossotti's relation. A single permittivity is a mean over directions, and the single index and the reflectance follow from the mean electronic permittivity. The principal indices are listed lowest first, and the birefringence is their spread.", "Tensors have x along a and y in the plane of a and b, and a Born tensor is that of the atom at its site's listed position, with a row for each direction of the field. An element's sites are numbered in the structure's order.", "The listed frequencies are harmonic, at Γ and transverse, with each degenerate set given once. Stability away from Γ wasn't calculated.", "The static permittivity is for a cell that keeps its shape, so it leaves out any part from a piezoelectric strain.", "The values leave out spin–orbit coupling.", "The remaining notes are on the crystal's structure and ground state.", "In a wide-gap oxide of Ti, V, Nb, Ta, Mo or W, the gap in r²SCAN is typically 0 to 15% below the measured edge of absorption, by our tests."], "structure": {"cell": {"a": 6.811, "c": 7.763}, "sites": [["K", "2a", 0, 0, 0], ["K", "4d", 0, 0.5, 0.25], ["Ta", "2b", 0, 0, 0.5], ["O", "8i", 0.1399, 0.1399, 0.3095], ["O", "8i", 0.2127, 0.2127, 0.4796]], "relaxed_in": "r²SCAN", "starting_structure": "a calculated one from the Materials Project"}, "values": {"static_permittivity": 10.2, "electronic_permittivity": 2.6, "ionic_permittivity": 7.56, "refractive_index": 1.61, "principal_refractive_indices": [1.607, 1.607, 1.627], "birefringence": 0.02, "reflectance_below_the_gap": 0.055, "electronic_polarisability_Å3_per_formula_unit": 15.0, "static_permittivity_tensor": [[6.22, 0, 0], [0, 6.22, 0], [0, 0, 18.0]], "electronic_permittivity_tensor": [[2.58, 0, 0], [0, 2.58, 0], [0, 0, 2.65]], "born_charges_e": [{"site": "K1", "mean": 1.35, "tensor": [[1.28, 0, 0], [0, 1.28, 0], [0, 0, 1.47]]}, {"site": "K2", "mean": 1.21, "tensor": [[1.28, 0.07, 0], [-0.07, 1.28, 0], [0, 0, 1.08]]}, {"site": "Ta", "mean": 4.0, "tensor": [[4.4, 0, 0], [0, 4.4, 0], [0, 0, 3.2]]}, {"site": "O1", "mean": -0.98, "tensor": [[-0.81, -0.16, 0.38], [-0.16, -0.81, 0.38], [0.27, 0.27, -1.3]]}, {"site": "O2", "mean": -0.97, "tensor": [[-1.25, -0.52, 0.06], [-0.52, -1.25, 0.06], [0.13, 0.13, -0.41]]}], "infrared_active_frequencies_cm-1": [43, 85, 131, 134, 148, 174, 203, 245, 304, 425, 471, 521, 547, 876, 881], "permittivity_that_each_adds": [4.48, 0.16, 0.42, 0.69, 0.81, 0.0, 0.14, 0.11, 0.14, 0.31, 0.01, 0.16, 0.1, 0.02, 0.01], "other_optical_frequencies_cm-1": [88, 93, 205, 256, 272, 308, 534, 570, 901], "highest_polar_longitudinal_frequency_cm-1": 887}, "measured": ["The measured highest Raman-active phonon that isn't an LO mode is 833 cm⁻¹, at room temperature, by Raman scattering, on a powder (Haxhillazi, thesis, 2003).", "A measured frequency includes anharmonicity, which a harmonic one leaves out, and a mode that the measurement doesn't see can lie higher."], "ground_state": {"method": "r²SCAN", "program": "dft", "energy_above_hull_meV_per_atom": 122, "magnetic_order": "none"}, "notes_on_the_results": {"notes": ["Of the 7.56 that the ions add to the mean permittivity, 4.48 comes from the vibration at 43 cm⁻¹ (kinetic energy 82% K), 0.81 from that at 148 cm⁻¹ (67% K and 29% O) and 0.69 from that at 134 cm⁻¹ (88% K). The polar vibrations' mean frequency, weighted by what each adds and taken over inverse squares, is 55 cm⁻¹.", "The lowest optical vibration's kinetic energy is 82% K, and the highest one's 100% O."]}, "run_times": {"this_property": ["r²SCAN DFPT Γ-point phonons, permittivity and Born charges with their ground state (12 atoms, 75 k-points, further k-points of its own for the field's response): 18 s on 16 vCPUs (AMD EPYC)."]}}